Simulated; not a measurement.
{"formula": "NH4(C2HO4)(C2H2O4)·2H2O", "space_group": "P-1", "property": "refractive index and optical absorption", "method": {"name": "r²SCAN+rVV10 by independent particles, moved to HSE06's gap, without excitons, local fields, phonons or spin–orbit coupling", "program": "dft", "known_error": "In our tests on three crystals of molecules or rare-gas atoms the refractive index was 6 to 9% too high, partly because their relaxed cells are denser than the measured ones."}, "notes": ["Local fields, which are strong in a molecule or a molecular ion, would lower the index most along its bonds, and can halve the birefringence, though they hardly changed a carbonate's.", "The onsets rest on HSE06's gap, which is too narrow in such crystals, and leave out excitons, which lower a real edge and so take back much of that error, or reverse it. In our two tests, that gap lay 0.3 and 0.4 eV above the measured edge of absorption.", "Coordinates of k are in the reciprocal axes of the conventional cell.", "The remaining notes are on the crystal's structure and ground state.", "In a crystal of molecules, the gap in r²SCAN+rVV10 was typically 35 to 45% narrower than by G₀W₀ in our tests."], "values": {"refractive_index_at_long_wavelengths": 1.57, "electronic_permittivity": 2.45, "refractive_index_at_589_nm": 1.58, "refractive_index_at_589_nm_by_polarisation": {"at 29° from a": 1.48, "at 18° from c": 1.59, "at 40° from b": 1.67}, "birefringence_at_long_wavelengths": 0.18, "birefringence_at_589_nm": 0.191, "abbe_number": 55, "onset_of_direct_absorption_at_1_per_μm_eV": 5.14, "onset_above_band_gap_eV": 0.16, "onset_of_direct_absorption_at_10_per_μm_eV": 6.4, "direct_absorption_at_589_nm_per_μm": 0, "efficiency_of_an_ideal_solar_cell_0.5_μm_thick_by_direct_absorption_percent": 0.0}, "structure": {"cell": {"a": 6.034, "b": 7.142, "c": 10.324, "alpha": 95.76, "beta": 99.48, "gamma": 94.74}, "sites": [["C", "2i", 0.0042, 0.0484, 0.4368], ["C", "2i", 0.0832, 0.5097, 0.5659], ["C", "2i", 0.2273, 0.9297, 0.9579], ["C", "2i", 0.2514, 0.8211, 0.0813], ["H", "2i", 0.1315, 0.4251, 0.7464], ["H", "2i", 0.1656, 0.93, 0.7403], ["H", "2i", 0.2366, 0.5129, 0.9267], ["H", "2i", 0.2339, 0.2925, 0.2816], ["H", "2i", 0.2651, 0.2974, 0.8886], ["H", "2i", 0.2932, 0.4693, 0.1913], ["H", "2i", 0.3314, 0.2445, 0.1417], ["H", "2i", 0.3542, 0.6981, 0.4381], ["H", "2i", 0.3585, 0.8506, 0.2725], ["H", "2i", 0.4087, 0.2017, 0.5707], ["H", "2i", 0.5002, 0.3671, 0.2768], ["O", "2i", 0.0074, 0.4204, 0.654], ["O", "2i", 0.1667, 0.0063, 0.6552], ["O", "2i", 0.1623, 0.1655, 0.4314], ["O", "2i", 0.1749, 0.8278, 0.8487], ["O", "2i", 0.2124, 0.6484, 0.0701], ["O", "2i", 0.2622, 0.1059, 0.9769], ["O", "2i", 0.2664, 0.6044, 0.5784], ["O", "2i", 0.2757, 0.4229, 0.8571], ["O", "2i", 0.3155, 0.9292, 0.1918], ["O", "2i", 0.4456, 0.7475, 0.3768], ["N", "2i", 0.3394, 0.3439, 0.2225]], "relaxed_in": "r²SCAN+rVV10", "starting_structure": "a measured one from the Crystallography Open Database"}, "ground_state": {"method": "r²SCAN+rVV10", "program": "dft", "energy_above_hull_meV_per_atom": 48, "magnetic_order": "none"}, "notes_on_the_results": {"notes": ["Every transition is moved up by 1.32 eV, which makes the least direct gap 4.98 eV, as in HSE06. That is also its band gap.", "The transition across r²SCAN+rVV10's least direct gap, at the zone-boundary point k = (0.5, 0, 0), is weak: its Kane energy 2|p|²/m is 0.01 eV, as a mean over polarisations. The first transition at that point whose mean Kane energy is 1 eV or more lies 1.92 eV higher.", "Some polarisation reaches 1 per μm at 5.11 eV, and each has done so by 5.49 eV. But they don't all reach it at once until 5.91 eV.", "Up to 12 eV, the mean ε₂, smoothed by 0.1 eV, has peaks of 2.4 at 7.0 eV, 1.6 at 9.4 eV and 2.8 at 10.4 eV.", "The remaining notes are on the crystal's structure and ground state.", "Its volume ends 7% smaller than in the measured structure from which it began. The calculation leaves out thermal and zero-point expansion."]}, "run_times": {"this_property": ["HSE06 single point with band energies (52 atoms, 12 k-points, bands at 7 k-points): 28 s on 16 vCPUs (AMD EPYC).", "r²SCAN+rVV10 single point with independent-particle optics (52 atoms, 40 k-points, 206 bands, k·p interpolation between the k-points): 31 s on 16 vCPUs (AMD EPYC).", "r²SCAN+rVV10 single point with independent-particle optics (52 atoms, 40 k-points, 1 k-point for the optics, 75 empty bands): 26 s on 16 vCPUs (AMD EPYC).", "Together these used 23 vCPU-minutes."]}}